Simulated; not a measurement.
{"series": "On bare α-Al₂O₃(0001), one Al atom takes 3 of an anionic ligand", "what_changes": "the ligand", "about": "These values are gathered from the members' own records, and the series may have further members that aren't given here. A pair of members is compared in the methods that have both. The methods disagree on it if two put it in opposite orders, each by more than any stated margin, and it's otherwise too close to tell if one is within that margin. Signs are counted likewise. A percentage is null where the mean size is within the margin. Agreement between methods doesn't show that they're right.", "quantities": [{"quantity": "the energy to take up the last ligand from its acid, in eV", "methods_and_checks": ["A model of a step in thermal atomic layer etching. Materials and reagents are varied systematically, so this pair needn't be a known or workable etch. Each value is the energy of its equation's right side less the left, so a large positive one is a very unfavourable step. What isn't in square brackets is a gas. Each gas is the one written molecule, though some would condense or form dimers, as those of Al and Ga do strongly. Plane-wave PAW DFT, with no zero-point terms. Learned potentials proposed the structures, r²SCAN+rVV10 converged them, and any other method is a single point on those. RPBE has no dispersion term, so can put a state that dispersion binds, as it does a large adsorbed molecule, far too high. This sort missed our check against whether acetylacetone etches oxide powders continuously, a little or not at all, which tests only an order. Over 9 cases, the energy of an atom's whole removal from one flat face in r²SCAN+rVV10 put 7 of 20 like pairs (35%) in the measured order, where the mark was 75% and chance gives 50%. So these energies alone don't tell which oxides an acid etches. No other acid was tested. Split afterwards, 4 of 6 pairs of one valence were right, but only 3 of the other 14. The likely reason is that these energies lack the entropy of the gas that is used up, and so favour a metal that takes more ligands. With two or more ligands on the atom, one search alone can miss a far lower form. "], "members": [{"member": "CF₃COO", "note": "[Al with 2 CF₃COO, 2 H] + CF₃COOH → [Al with 3 CF₃COO, 3 H]. With 2 CF₃COO, the Al atom has moved 2.8 Å from its site. With 3 CF₃COO, the Al atom has moved 5.6 Å from its site. By a learned potential, the surface with 2 CF₃COO on its Al atom and 2 H on its O atoms is metastable by about 0.6 eV.", "r²SCAN+rVV10": -3.13, "HSE06-D3(BJ)": -3.0, "rev-vdW-DF2": -2.79, "RPBE": -1.88, "ωB97M-V": -3.12}, {"member": "CH₃COO", "note": "[Al with 2 CH₃COO, 2 H] + CH₃COOH → [Al with 3 CH₃COO, 3 H]. With 2 CH₃COO, 1 of the surface's own O has changed site. That state's energy includes this, on which the methods can differ much. With 2 CH₃COO, the Al atom has moved 2.8 Å from its site. With 3 CH₃COO, the Al atom has moved 5.6 Å from its site. Its own record lists a doubt.", "r²SCAN+rVV10": -2.79, "HSE06-D3(BJ)": -2.67, "rev-vdW-DF2": -2.52, "RPBE": -1.99, "ωB97M-V": -2.75}, {"member": "HCOO", "note": "[Al with 2 HCOO, 2 H] + HCOOH → [Al with 3 HCOO, 3 H]. With 2 HCOO, 1 of the surface's own O has changed site. That state's energy includes this, on which the methods can differ much. With 2 HCOO, the Al atom has moved 2.7 Å from its site. With 3 HCOO, the Al atom has moved 5.6 Å from its site. Its own record lists a doubt.", "r²SCAN+rVV10": -2.59, "HSE06-D3(BJ)": -2.46, "rev-vdW-DF2": -2.29, "RPBE": -1.71, "ωB97M-V": -2.54}, {"member": "Me₂amd", "note": "[Al with 2 Me₂amd, 2 H] + H(Me₂amd) → [Al with 3 Me₂amd, 3 H]. With 2 Me₂amd, the Al atom has moved 2.8 Å from its site. With 3 Me₂amd, the Al atom has moved 5.6 Å from its site. Me₂amd is N,N'-dimethylacetamidinate. By a learned potential, the surface with 3 Me₂amd on its Al atom and 3 H on its O atoms is metastable by about 0.3 eV.", "r²SCAN+rVV10": -1.48, "HSE06-D3(BJ)": -1.39, "rev-vdW-DF2": -1.25, "RPBE": 0.35, "ωB97M-V": -1.52}, {"member": "OCH₃", "note": "[Al with 2 OCH₃, 2 H] + CH₃OH → [Al with 3 OCH₃, 3 H]. With 2 OCH₃, the Al atom has moved 3.0 Å from its site. With 3 OCH₃, the Al atom has moved 5.6 Å from its site.", "r²SCAN+rVV10": -3.39, "HSE06-D3(BJ)": -3.34, "rev-vdW-DF2": -3.13, "RPBE": -2.46, "ωB97M-V": -3.36}, {"member": "OiPr", "note": "[Al with 2 OiPr, 2 H] + iPrOH → [Al with 3 OiPr, 3 H]. With 2 OiPr, the Al atom has moved 3.0 Å from its site. With 3 OiPr, the Al atom has moved 5.6 Å from its site. OiPr is isopropoxide.", "r²SCAN+rVV10": -3.48, "HSE06-D3(BJ)": -3.49, "rev-vdW-DF2": -3.2, "RPBE": -2.17, "ωB97M-V": -3.5}, {"member": "SCH₃", "note": "[Al with 2 SCH₃, 2 H] + CH₃SH → [Al with 3 SCH₃, 3 H]. With 2 SCH₃, the Al atom has moved 3.0 Å from its site. With 3 SCH₃, the Al atom has moved 5.6 Å from its site.", "r²SCAN+rVV10": -2.64, "HSE06-D3(BJ)": -2.8, "rev-vdW-DF2": -2.44, "RPBE": -1.7, "ωB97M-V": -2.63}, {"member": "acac", "note": "[Al with 2 acac, 2 H] + Hacac → [Al with 3 acac, 3 H]. With 2 acac, the Al atom has moved 2.8 Å from its site. With 3 acac, the Al atom has moved 3.0 Å from its site. acac is acetylacetonate. Its own record lists a doubt.", "r²SCAN+rVV10": -2.87, "HSE06-D3(BJ)": -2.81, "rev-vdW-DF2": -2.53, "RPBE": -0.89, "ωB97M-V": -2.94}, {"member": "acnac", "note": "[Al with 2 acnac, 2 H] + Hacnac → [Al with 3 acnac, 3 H]. With 2 acnac, the Al atom has moved 3.0 Å from its site. With 3 acnac, the Al atom has moved 3.0 Å from its site. acnac is 4-iminopent-2-en-2-olate. By a learned potential, the surface with 2 acnac on its Al atom and 2 H on its O atoms is metastable by about 0.2 eV. Its own record lists a doubt.", "r²SCAN+rVV10": -2.7, "HSE06-D3(BJ)": -2.72, "rev-vdW-DF2": -2.42, "RPBE": -1.04, "ωB97M-V": -2.69}, {"member": "dmae", "note": "[Al with 2 dmae, 2 H] + Hdmae → [Al with 3 dmae, 3 H]. With 2 dmae, the Al atom has moved 3.0 Å from its site. With 3 dmae, the Al atom has moved 5.6 Å from its site. dmae is 2-dimethylaminoethoxide. Its own record lists a doubt.", "r²SCAN+rVV10": -2.72, "HSE06-D3(BJ)": -2.8, "rev-vdW-DF2": -2.44, "RPBE": -0.99, "ωB97M-V": -2.76}, {"member": "hfac", "note": "[Al with 2 hfac, 2 H] + Hhfac → [Al with 3 hfac, 3 H]. With 3 hfac, the Al atom has moved 3.0 Å from its site. hfac is hexafluoroacetylacetonate. Its own record lists a doubt.", "r²SCAN+rVV10": -2.53, "HSE06-D3(BJ)": -2.26, "rev-vdW-DF2": -2.22, "RPBE": -0.47, "ωB97M-V": -2.61}], "agreement": {"margin": 0.03, "all methods but RPBE": {"on_each_member's_sign": {"agree": 11, "disagree": 0}, "on_each_pair's_order": {"agree": 44, "disagree": 5, "too_close_to_tell": 6}}, "all methods": {"on_each_member's_sign": {"agree": 10, "disagree": 1}, "on_each_pair's_order": {"agree": 37, "disagree": 16, "too_close_to_tell": 2}}, "HSE06-D3(BJ) against r²SCAN+rVV10": {"on_each_member's_sign": {"agree": 11, "disagree": 0}, "on_each_pair's_order": {"agree": 47, "disagree": 4, "too_close_to_tell": 4}, "mean_difference": 0.0527, "mean_absolute_difference_as_percent_of_the_mean_size": 3.7, "mean_absolute_difference_in_changes_between_members_as_percent_of_their_mean_size": 24.0}, "rev-vdW-DF2 against r²SCAN+rVV10": {"on_each_member's_sign": {"agree": 11, "disagree": 0}, "on_each_pair's_order": {"agree": 51, "disagree": 0, "too_close_to_tell": 4}, "mean_difference": 0.281, "mean_absolute_difference_as_percent_of_the_mean_size": 10.2, "mean_absolute_difference_in_changes_between_members_as_percent_of_their_mean_size": 8.6}, "ωB97M-V against r²SCAN+rVV10": {"on_each_member's_sign": {"agree": 11, "disagree": 0}, "on_each_pair's_order": {"agree": 51, "disagree": 1, "too_close_to_tell": 3}, "mean_difference": -0.00909, "mean_absolute_difference_as_percent_of_the_mean_size": 1.3, "mean_absolute_difference_in_changes_between_members_as_percent_of_their_mean_size": 9.2}, "RPBE against r²SCAN+rVV10": {"on_each_member's_sign": {"agree": 10, "disagree": 1}, "on_each_pair's_order": {"agree": 42, "disagree": 11, "too_close_to_tell": 2}, "mean_difference": 1.4, "mean_absolute_difference_as_percent_of_the_mean_size": 50.7, "mean_absolute_difference_in_changes_between_members_as_percent_of_their_mean_size": 98.6}}}, {"quantity": "the energy for the atom to leave with its ligands, in eV", "methods_and_checks": ["A model of a step in thermal atomic layer etching. Materials and reagents are varied systematically, so this pair needn't be a known or workable etch. Each value is the energy of its equation's right side less the left, so a large positive one is a very unfavourable step. What isn't in square brackets is a gas. Each gas is the one written molecule, though some would condense or form dimers, as those of Al and Ga do strongly. Plane-wave PAW DFT, with no zero-point terms. Learned potentials proposed the structures, r²SCAN+rVV10 converged them, and any other method is a single point on those. RPBE has no dispersion term, so can put a state that dispersion binds, as it does a large adsorbed molecule, far too high. This sort missed our check against whether acetylacetone etches oxide powders continuously, a little or not at all, which tests only an order. Over 9 cases, the energy of an atom's whole removal from one flat face in r²SCAN+rVV10 put 7 of 20 like pairs (35%) in the measured order, where the mark was 75% and chance gives 50%. So these energies alone don't tell which oxides an acid etches. No other acid was tested. Split afterwards, 4 of 6 pairs of one valence were right, but only 3 of the other 14. The likely reason is that these energies lack the entropy of the gas that is used up, and so favour a metal that takes more ligands. With two or more ligands on the atom, one search alone can miss a far lower form. "], "members": [{"member": "CF₃COO", "note": "[Al with 3 CF₃COO, 3 H] → [vacancy, 3 H] + Al(CF₃COO)₃. With 3 CF₃COO, the Al atom has moved 5.6 Å from its site.", "r²SCAN+rVV10": 6.84, "HSE06-D3(BJ)": 6.87, "rev-vdW-DF2": 6.28, "RPBE": 4.49, "ωB97M-V": 6.89}, {"member": "CH₃COO", "note": "[Al with 3 CH₃COO, 3 H] → [vacancy, 3 H] + Al(CH₃COO)₃. With 3 CH₃COO, the Al atom has moved 5.6 Å from its site. Its own record lists a doubt.", "r²SCAN+rVV10": 6.44, "HSE06-D3(BJ)": 6.55, "rev-vdW-DF2": 5.91, "RPBE": 4.2, "ωB97M-V": 6.48}, {"member": "HCOO", "note": "[Al with 3 HCOO, 3 H] → [vacancy, 3 H] + Al(HCOO)₃. With 3 HCOO, the Al atom has moved 5.6 Å from its site. Its own record lists a doubt.", "r²SCAN+rVV10": 6.46, "HSE06-D3(BJ)": 6.5, "rev-vdW-DF2": 5.93, "RPBE": 4.38, "ωB97M-V": 6.47}, {"member": "Me₂amd", "note": "[Al with 3 Me₂amd, 3 H] → [vacancy, 3 H] + Al(Me₂amd)₃. With 3 Me₂amd, the Al atom has moved 5.6 Å from its site. By a learned potential, the surface with 3 Me₂amd on its Al atom and 3 H on its O atoms is metastable by about 0.3 eV.", "r²SCAN+rVV10": 5.75, "HSE06-D3(BJ)": 5.99, "rev-vdW-DF2": 5.18, "RPBE": 2.05, "ωB97M-V": 5.99}, {"member": "OCH₃", "note": "[Al with 3 OCH₃, 3 H] → [vacancy, 3 H] + Al(OCH₃)₃. With 3 OCH₃, the Al atom has moved 5.6 Å from its site.", "r²SCAN+rVV10": 7.26, "HSE06-D3(BJ)": 7.33, "rev-vdW-DF2": 6.69, "RPBE": 5.13, "ωB97M-V": 7.21}, {"member": "OiPr", "note": "[Al with 3 OiPr, 3 H] → [vacancy, 3 H] + Al(OiPr)₃. With 3 OiPr, the Al atom has moved 5.6 Å from its site.", "r²SCAN+rVV10": 7.62, "HSE06-D3(BJ)": 7.87, "rev-vdW-DF2": 7.0, "RPBE": 4.7, "ωB97M-V": 7.69}, {"member": "SCH₃", "note": "[Al with 3 SCH₃, 3 H] → [vacancy, 3 H] + Al(SCH₃)₃. With 3 SCH₃, the Al atom has moved 5.6 Å from its site.", "r²SCAN+rVV10": 6.59, "HSE06-D3(BJ)": 7.03, "rev-vdW-DF2": 6.15, "RPBE": 4.38, "ωB97M-V": 6.61}, {"member": "acac", "note": "[Al with 3 acac, 3 H] → [vacancy, 3 H] + Al(acac)₃. With 3 acac, the Al atom has moved 3.0 Å from its site. Its own record lists a doubt.", "r²SCAN+rVV10": 5.62, "HSE06-D3(BJ)": 6.04, "rev-vdW-DF2": 5.06, "RPBE": 1.69, "ωB97M-V": 5.83}, {"member": "acnac", "note": "[Al with 3 acnac, 3 H] → [vacancy, 3 H] + Al(acnac)₃. With 3 acnac, the Al atom has moved 3.0 Å from its site. Its own record lists a doubt.", "r²SCAN+rVV10": 5.98, "HSE06-D3(BJ)": 6.44, "rev-vdW-DF2": 5.46, "RPBE": 2.54, "ωB97M-V": 6.13}, {"member": "dmae", "note": "[Al with 3 dmae, 3 H] → [vacancy, 3 H] + Al(dmae)₃. With 3 dmae, the Al atom has moved 5.6 Å from its site. Its own record lists a doubt.", "r²SCAN+rVV10": 7.53, "HSE06-D3(BJ)": 7.93, "rev-vdW-DF2": 6.86, "RPBE": 3.69, "ωB97M-V": 7.71}, {"member": "hfac", "note": "[Al with 3 hfac, 3 H] → [vacancy, 3 H] + Al(hfac)₃. With 3 hfac, the Al atom has moved 3.0 Å from its site. Its own record lists a doubt.", "r²SCAN+rVV10": 4.84, "HSE06-D3(BJ)": 4.5, "rev-vdW-DF2": 4.15, "RPBE": 0.66, "ωB97M-V": 4.83}], "agreement": {"margin": 0.03, "all methods but RPBE": {"on_each_member's_sign": {"agree": 11, "disagree": 0}, "on_each_pair's_order": {"agree": 51, "disagree": 3, "too_close_to_tell": 1}}, "all methods": {"on_each_member's_sign": {"agree": 11, "disagree": 0}, "on_each_pair's_order": {"agree": 44, "disagree": 10, "too_close_to_tell": 1}}, "HSE06-D3(BJ) against r²SCAN+rVV10": {"on_each_member's_sign": {"agree": 11, "disagree": 0}, "on_each_pair's_order": {"agree": 51, "disagree": 3, "too_close_to_tell": 1}, "mean_difference": 0.193, "mean_absolute_difference_as_percent_of_the_mean_size": 3.9, "mean_absolute_difference_in_changes_between_members_as_percent_of_their_mean_size": 27.1}, "rev-vdW-DF2 against r²SCAN+rVV10": {"on_each_member's_sign": {"agree": 11, "disagree": 0}, "on_each_pair's_order": {"agree": 54, "disagree": 0, "too_close_to_tell": 1}, "mean_difference": -0.569, "mean_absolute_difference_as_percent_of_the_mean_size": 8.8, "mean_absolute_difference_in_changes_between_members_as_percent_of_their_mean_size": 7.9}, "ωB97M-V against r²SCAN+rVV10": {"on_each_member's_sign": {"agree": 11, "disagree": 0}, "on_each_pair's_order": {"agree": 53, "disagree": 0, "too_close_to_tell": 2}, "mean_difference": 0.0827, "mean_absolute_difference_as_percent_of_the_mean_size": 1.5, "mean_absolute_difference_in_changes_between_members_as_percent_of_their_mean_size": 11.2}, "RPBE against r²SCAN+rVV10": {"on_each_member's_sign": {"agree": 11, "disagree": 0}, "on_each_pair's_order": {"agree": 47, "disagree": 6, "too_close_to_tell": 2}, "mean_difference": -3.0, "mean_absolute_difference_as_percent_of_the_mean_size": 46.6, "mean_absolute_difference_in_changes_between_members_as_percent_of_their_mean_size": 95.2}}}, {"quantity": "the energy of the whole removal from this site, in eV", "methods_and_checks": ["A model of a step in thermal atomic layer etching. Materials and reagents are varied systematically, so this pair needn't be a known or workable etch. Each value is the energy of its equation's right side less the left, so a large positive one is a very unfavourable step. What isn't in square brackets is a gas. Each gas is the one written molecule, though some would condense or form dimers, as those of Al and Ga do strongly. Plane-wave PAW DFT, with no zero-point terms. Learned potentials proposed the structures, r²SCAN+rVV10 converged them, and any other method is a single point on those. RPBE has no dispersion term, so can put a state that dispersion binds, as it does a large adsorbed molecule, far too high. This sort missed our check against whether acetylacetone etches oxide powders continuously, a little or not at all, which tests only an order. Over 9 cases, the energy of an atom's whole removal from one flat face in r²SCAN+rVV10 put 7 of 20 like pairs (35%) in the measured order, where the mark was 75% and chance gives 50%. So these energies alone don't tell which oxides an acid etches. No other acid was tested. Split afterwards, 4 of 6 pairs of one valence were right, but only 3 of the other 14. The likely reason is that these energies lack the entropy of the gas that is used up, and so favour a metal that takes more ligands. With two or more ligands on the atom, one search alone can miss a far lower form. "], "members": [{"member": "CF₃COO", "note": "[surface] + 3 CF₃COOH → [vacancy, 3 H] + Al(CF₃COO)₃.", "r²SCAN+rVV10": -2.09, "HSE06-D3(BJ)": -1.69, "rev-vdW-DF2": -1.79, "RPBE": -1.38, "ωB97M-V": -1.91}, {"member": "CH₃COO", "note": "[surface] + 3 CH₃COOH → [vacancy, 3 H] + Al(CH₃COO)₃. Its own record lists a doubt.", "r²SCAN+rVV10": -2.46, "HSE06-D3(BJ)": -2.06, "rev-vdW-DF2": -2.13, "RPBE": -1.68, "ωB97M-V": -2.29}, {"member": "HCOO", "note": "[surface] + 3 HCOOH → [vacancy, 3 H] + Al(HCOO)₃. Its own record lists a doubt.", "r²SCAN+rVV10": -2.22, "HSE06-D3(BJ)": -1.8, "rev-vdW-DF2": -1.89, "RPBE": -1.48, "ωB97M-V": -2.05}, {"member": "Me₂amd", "note": "[surface] + 3 H(Me₂amd) → [vacancy, 3 H] + Al(Me₂amd)₃.", "r²SCAN+rVV10": -1.08, "HSE06-D3(BJ)": -0.92, "rev-vdW-DF2": -0.98, "RPBE": -0.3, "ωB97M-V": -0.92}, {"member": "OCH₃", "note": "[surface] + 3 CH₃OH → [vacancy, 3 H] + Al(OCH₃)₃.", "r²SCAN+rVV10": -0.46, "HSE06-D3(BJ)": -0.18, "rev-vdW-DF2": -0.42, "RPBE": -0.19, "ωB97M-V": -0.37}, {"member": "OiPr", "note": "[surface] + 3 iPrOH → [vacancy, 3 H] + Al(OiPr)₃.", "r²SCAN+rVV10": -0.53, "HSE06-D3(BJ)": -0.26, "rev-vdW-DF2": -0.48, "RPBE": -0.1, "ωB97M-V": -0.45}, {"member": "SCH₃", "note": "[surface] + 3 CH₃SH → [vacancy, 3 H] + Al(SCH₃)₃.", "r²SCAN+rVV10": 0.25, "HSE06-D3(BJ)": 0.3, "rev-vdW-DF2": 0.3, "RPBE": 0.37, "ωB97M-V": 0.43}, {"member": "acac", "note": "[surface] + 3 Hacac → [vacancy, 3 H] + Al(acac)₃. Its own record lists a doubt.", "r²SCAN+rVV10": -3.23, "HSE06-D3(BJ)": -2.82, "rev-vdW-DF2": -2.81, "RPBE": -2.06, "ωB97M-V": -3.21}, {"member": "acnac", "note": "[surface] + 3 Hacnac → [vacancy, 3 H] + Al(acnac)₃. Its own record lists a doubt.", "r²SCAN+rVV10": -2.44, "HSE06-D3(BJ)": -2.1, "rev-vdW-DF2": -2.1, "RPBE": -1.29, "ωB97M-V": -2.36}, {"member": "dmae", "note": "[surface] + 3 Hdmae → [vacancy, 3 H] + Al(dmae)₃. Its own record lists a doubt.", "r²SCAN+rVV10": -2.25, "HSE06-D3(BJ)": -1.85, "rev-vdW-DF2": -1.99, "RPBE": -0.9, "ωB97M-V": -2.17}, {"member": "hfac", "note": "[surface] + 3 Hhfac → [vacancy, 3 H] + Al(hfac)₃. Its own record lists a doubt.", "r²SCAN+rVV10": -3.57, "HSE06-D3(BJ)": -3.11, "rev-vdW-DF2": -3.13, "RPBE": -2.31, "ωB97M-V": -3.45}], "agreement": {"margin": 0.03, "all methods but RPBE": {"on_each_member's_sign": {"agree": 11, "disagree": 0}, "on_each_pair's_order": {"agree": 53, "disagree": 0, "too_close_to_tell": 2}}, "all methods": {"on_each_member's_sign": {"agree": 11, "disagree": 0}, "on_each_pair's_order": {"agree": 49, "disagree": 6}}, "HSE06-D3(BJ) against r²SCAN+rVV10": {"on_each_member's_sign": {"agree": 11, "disagree": 0}, "on_each_pair's_order": {"agree": 53, "disagree": 0, "too_close_to_tell": 2}, "mean_difference": 0.326, "mean_absolute_difference_as_percent_of_the_mean_size": 17.4, "mean_absolute_difference_in_changes_between_members_as_percent_of_their_mean_size": 9.8}, "rev-vdW-DF2 against r²SCAN+rVV10": {"on_each_member's_sign": {"agree": 11, "disagree": 0}, "on_each_pair's_order": {"agree": 53, "disagree": 0, "too_close_to_tell": 2}, "mean_difference": 0.242, "mean_absolute_difference_as_percent_of_the_mean_size": 12.9, "mean_absolute_difference_in_changes_between_members_as_percent_of_their_mean_size": 12.6}, "ωB97M-V against r²SCAN+rVV10": {"on_each_member's_sign": {"agree": 11, "disagree": 0}, "on_each_pair's_order": {"agree": 53, "disagree": 0, "too_close_to_tell": 2}, "mean_difference": 0.121, "mean_absolute_difference_as_percent_of_the_mean_size": 6.5, "mean_absolute_difference_in_changes_between_members_as_percent_of_their_mean_size": 4.4}, "RPBE against r²SCAN+rVV10": {"on_each_member's_sign": {"agree": 11, "disagree": 0}, "on_each_pair's_order": {"agree": 49, "disagree": 4, "too_close_to_tell": 2}, "mean_difference": 0.796, "mean_absolute_difference_as_percent_of_the_mean_size": 42.6, "mean_absolute_difference_in_changes_between_members_as_percent_of_their_mean_size": 34.1}}}, {"quantity": "the energy of the whole removal from the bulk crystal, in eV", "methods_and_checks": ["A model of a step in thermal atomic layer etching. Materials and reagents are varied systematically, so this pair needn't be a known or workable etch. Each value is the energy of its equation's right side less the left, so a large positive one is a very unfavourable step. What isn't in square brackets is a gas. Each gas is the one written molecule, though some would condense or form dimers, as those of Al and Ga do strongly. Plane-wave PAW DFT, with no zero-point terms. Learned potentials proposed the structures, r²SCAN+rVV10 converged them, and any other method is a single point on those. RPBE has no dispersion term, so can put a state that dispersion binds, as it does a large adsorbed molecule, far too high. This sort missed our check against whether acetylacetone etches oxide powders continuously, a little or not at all, which tests only an order. Over 9 cases, the energy of an atom's whole removal from one flat face in r²SCAN+rVV10 put 7 of 20 like pairs (35%) in the measured order, where the mark was 75% and chance gives 50%. So these energies alone don't tell which oxides an acid etches. No other acid was tested. Split afterwards, 4 of 6 pairs of one valence were right, but only 3 of the other 14. The likely reason is that these energies lack the entropy of the gas that is used up, and so favour a metal that takes more ligands. With two or more ligands on the atom, one search alone can miss a far lower form. "], "members": [{"member": "CF₃COO", "note": "[Al's share of the crystal] + 3 CF₃COOH → Al(CF₃COO)₃ + 1.5 H₂O.", "r²SCAN+rVV10": 0.83, "HSE06-D3(BJ)": 1.08, "rev-vdW-DF2": 0.78, "RPBE": 0.32, "ωB97M-V": 0.93}, {"member": "CH₃COO", "note": "[Al's share of the crystal] + 3 CH₃COOH → Al(CH₃COO)₃ + 1.5 H₂O. Its own record lists a doubt.", "r²SCAN+rVV10": 0.47, "HSE06-D3(BJ)": 0.71, "rev-vdW-DF2": 0.43, "RPBE": 0.02, "ωB97M-V": 0.55}, {"member": "HCOO", "note": "[Al's share of the crystal] + 3 HCOOH → Al(HCOO)₃ + 1.5 H₂O. Its own record lists a doubt.", "r²SCAN+rVV10": 0.7, "HSE06-D3(BJ)": 0.96, "rev-vdW-DF2": 0.68, "RPBE": 0.23, "ωB97M-V": 0.79}, {"member": "Me₂amd", "note": "[Al's share of the crystal] + 3 H(Me₂amd) → Al(Me₂amd)₃ + 1.5 H₂O.", "r²SCAN+rVV10": 1.84, "HSE06-D3(BJ)": 1.85, "rev-vdW-DF2": 1.59, "RPBE": 1.4, "ωB97M-V": 1.92}, {"member": "OCH₃", "note": "[Al's share of the crystal] + 3 CH₃OH → Al(OCH₃)₃ + 1.5 H₂O.", "r²SCAN+rVV10": 2.46, "HSE06-D3(BJ)": 2.59, "rev-vdW-DF2": 2.15, "RPBE": 1.51, "ωB97M-V": 2.47}, {"member": "OiPr", "note": "[Al's share of the crystal] + 3 iPrOH → Al(OiPr)₃ + 1.5 H₂O.", "r²SCAN+rVV10": 2.4, "HSE06-D3(BJ)": 2.5, "rev-vdW-DF2": 2.08, "RPBE": 1.6, "ωB97M-V": 2.38}, {"member": "SCH₃", "note": "[Al's share of the crystal] + 3 CH₃SH → Al(SCH₃)₃ + 1.5 H₂O.", "r²SCAN+rVV10": 3.17, "HSE06-D3(BJ)": 3.07, "rev-vdW-DF2": 2.87, "RPBE": 2.07, "ωB97M-V": 3.27}, {"member": "acac", "note": "[Al's share of the crystal] + 3 Hacac → Al(acac)₃ + 1.5 H₂O. Its own record lists a doubt.", "r²SCAN+rVV10": -0.31, "HSE06-D3(BJ)": -0.06, "rev-vdW-DF2": -0.24, "RPBE": -0.36, "ωB97M-V": -0.37}, {"member": "acnac", "note": "[Al's share of the crystal] + 3 Hacnac → Al(acnac)₃ + 1.5 H₂O. Its own record lists a doubt.", "r²SCAN+rVV10": 0.48, "HSE06-D3(BJ)": 0.66, "rev-vdW-DF2": 0.47, "RPBE": 0.41, "ωB97M-V": 0.47}, {"member": "dmae", "note": "[Al's share of the crystal] + 3 Hdmae → Al(dmae)₃ + 1.5 H₂O. Its own record lists a doubt.", "r²SCAN+rVV10": 0.67, "HSE06-D3(BJ)": 0.92, "rev-vdW-DF2": 0.57, "RPBE": 0.8, "ωB97M-V": 0.67}, {"member": "hfac", "note": "[Al's share of the crystal] + 3 Hhfac → Al(hfac)₃ + 1.5 H₂O. Its own record lists a doubt.", "r²SCAN+rVV10": -0.64, "HSE06-D3(BJ)": -0.35, "rev-vdW-DF2": -0.56, "RPBE": -0.61, "ωB97M-V": -0.62}], "agreement": {"margin": 0.03, "all methods but RPBE": {"on_each_member's_sign": {"agree": 11, "disagree": 0}, "on_each_pair's_order": {"agree": 53, "disagree": 1, "too_close_to_tell": 1}}, "all methods": {"on_each_member's_sign": {"agree": 10, "disagree": 0, "too_close_to_tell": 1}, "on_each_pair's_order": {"agree": 49, "disagree": 6}}, "HSE06-D3(BJ) against r²SCAN+rVV10": {"on_each_member's_sign": {"agree": 11, "disagree": 0}, "on_each_pair's_order": {"agree": 53, "disagree": 0, "too_close_to_tell": 2}, "mean_difference": 0.169, "mean_absolute_difference_as_percent_of_the_mean_size": 14.7, "mean_absolute_difference_in_changes_between_members_as_percent_of_their_mean_size": 9.6}, "rev-vdW-DF2 against r²SCAN+rVV10": {"on_each_member's_sign": {"agree": 11, "disagree": 0}, "on_each_pair's_order": {"agree": 53, "disagree": 0, "too_close_to_tell": 2}, "mean_difference": -0.114, "mean_absolute_difference_as_percent_of_the_mean_size": 11.1, "mean_absolute_difference_in_changes_between_members_as_percent_of_their_mean_size": 12.7}, "ωB97M-V against r²SCAN+rVV10": {"on_each_member's_sign": {"agree": 11, "disagree": 0}, "on_each_pair's_order": {"agree": 53, "disagree": 0, "too_close_to_tell": 2}, "mean_difference": 0.0355, "mean_absolute_difference_as_percent_of_the_mean_size": 4.1, "mean_absolute_difference_in_changes_between_members_as_percent_of_their_mean_size": 4.7}, "RPBE against r²SCAN+rVV10": {"on_each_member's_sign": {"agree": 10, "disagree": 0, "too_close_to_tell": 1}, "on_each_pair's_order": {"agree": 49, "disagree": 4, "too_close_to_tell": 2}, "mean_difference": -0.425, "mean_absolute_difference_as_percent_of_the_mean_size": 35.8, "mean_absolute_difference_in_changes_between_members_as_percent_of_their_mean_size": 34.1}}}]}